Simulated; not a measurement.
{"formula": "Zn2SeS", "space_group": "R3m", "property": "vacancy", "of": {"defect": "Se vacancy", "charge": 0}, "method": {"name": "r²SCAN supercell, relaxed in a fixed cell", "program": "dft", "known_error": "In 25 pure metals the vacancy's energy was 0.3 eV from the measured one on average and up to 1.1 eV off, and five vacancies other than O's in compounds with a gap were 0.2 to 1.1 eV too low; no alloy or metallic compound was checked, and of magnetic compounds only two oxides, whose O vacancies were 0.3 and 0.9 eV too high."}, "notes": ["It is in a supercell of 64 atoms that repeats every 11.1 Å.", "In the compound the chemical potential of Se is at most its element's, and wherever it is lower, the vacancy costs less by as much.", "Only the neutral defect was calculated, though in a crystal with a gap a charged one may cost less.", "The remaining notes are on the crystal's structure and ground state.", "The gap in r²SCAN is typically 20 to 30% too narrow, by our tests."], "values": {"formation_energy_with_its_atom_put_in_its_element_eV": 3.49, "the_same_with_no_atom_moved_eV": 4.5, "element_as": "trigonal Se (space group P3_121)", "change_of_net_moment_muB": 0.0}, "structure": {"cell": {"a": 3.908, "c": 19.163}, "sites": [["Zn", "3a", 0, 0, 0], ["Zn", "3a", 0, 0, 0.4926], ["Se", "3a", 0, 0, 0.6207], ["S", "3a", 0, 0, 0.1216]], "relaxed_in": "r²SCAN", "starting_structure": "a calculated one from the Materials Project"}, "ground_state": {"method": "r²SCAN", "program": "dft", "energy_above_hull_meV_per_atom": 13, "magnetic_order": "none"}, "notes_on_the_results": {"notes": ["Relaxing moves the nearest atoms: 4 Zn by between 0.58 Å inwards and 0.49 Å outwards. The distances that shorten by 0.4 Å or more, to under 3.6 Å, are 3 Zn–Zn from 3.91 to 2.83 Å.", "The crystal's gap in r²SCAN is 2.03 eV, and the vacancy leaves no level deep in it, and no free electrons or holes. Its filled levels lie in the valence band or near it, so any electrons that it frees lie that low, which doesn't rule out a deep donor.", "A learned potential (PET-OMat) gave DFT its first guess, and found no other low minimum by pushing the atoms around this vacancy. From the undistorted crystal, DFT reached the same energy."]}, "run_times": {"this_property": ["The learned potential PET-OMat, relaxations of a supercell with a vacancy (63 atoms, 1 defect position): 47 s on 16 vCPUs (AMD EPYC).", "r²SCAN relaxation in a fixed cell, 3 runs (4 k-points): from 18 s (63 atoms, 5 steps) to 22 s (63 atoms, 9 steps) on 16 vCPUs (AMD EPYC), summing to 60 s.", "r²SCAN single point, 5 runs (63 atoms): from 15 s (4 k-points, spin-polarised) to 38 s (3×3×3 k-mesh) on 16 vCPUs (AMD EPYC), summing to 1.8 min.", "r²SCAN single point, 3 runs: from 4 s (4 atoms, 64 k-points) to 22 s (63 atoms, 4 k-points) on 4 vCPUs (AMD EPYC), summing to 32 s.", "Together these used 59 vCPU-minutes.", "Its runs, timed or not, include those on the perfect crystal, but not any shared ones behind its element's energy."]}}